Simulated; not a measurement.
{"material": "amorphous In₂O₃", "defect": "interstitial Ag", "method": "These results are calculated by density functional theory, in the hybrid HSE06 unless a key names another functional. The film is modelled by 6 periodic cells, with no surface, which were chosen from 8 for a low energy and a wide gap. First the learned potential PET-MAD-S 1.6 quenched them from the melt at about 60 K/ps, with springs to keep hot anions from pairing. r²SCAN then aged each by keeping whichever of over 100 local disturbances lowered it, and r²SCAN+rVV10 relaxed it to zero stress. Plain r²SCAN then relaxed its atoms once more. Each site is a random hollow of a cell. The film only relaxes about the defect, and isn't melted or annealed with it, so an impurity that was there during growth may be bonded otherwise. The search can move the defect by a bond or more, and to another place at each charge. Our plane-wave PAW DFT code relaxed each charge at fixed volume and spin, first in r²SCAN (500 eV) from distorted starts and from the neighbouring charges' structures, and then in HSE06 (450 eV) from the best of those, and at some sites also from the bond that two holes make in the cell with nothing added, at the k-point (¼, ¼, ¼), with Γ too for the band edges. Spin–orbit coupling and zero-point motion are left out. Charged cells have Kumagai and Oba's correction, and vertical levels that of Gake et al., both in our own code, with the film's dielectric constants from perturbation theory in r²SCAN, at Γ in one to three of its cells. A carrier that is trapped away from the defect gets a point charge of its own, even in a neutral cell. Where such a neutral has one pair and no spin, the defect's point charge is shifted by the dipole of the ions' moves. With a distant carrier the correction is rough, and can be off by more than the error stated below.", "known_error": "In our tests, mostly on vacancies, H and main-group guests in oxides and nitrides, a site's thermodynamic level in HSE06 moved by 0.05 eV in VASP at the same structures (root mean square), by 0.2 in a cell four times as large, and by 0.2 with 60% more starts, which moved a mean of six sites by 0.1. Most hardly moved, and a few by 1 eV or more. Those starts moved HSE06's vertical levels by 0.4 eV, and formation energies in both HSE06 and r²SCAN by 0.2, apart from two sites in Si₃N₄. Where we compared them, HSE06's gaps of such cells lay from about 1.5 eV under measured ones (SiO₂ and AlN) to about 1 over (Nb₂O₅), so whether a level near an edge is in a real film's gap isn't settled.", "check_against_measurements": "In HSE06, eleven vertical levels in amorphous oxides were 0.9 eV from measured absorption, photoemission and detrapping energies (root mean square), which misses our bar of 0.6, though an absorption also has the attraction that these leave out. The error in a change was 1.2 eV, against 2.1 for predicting none. HSE06's thermodynamic levels in two silicate glasses failed against redox potentials in melts: under 80% of pairs were in order, and changes were worse than predicting none. A melt compensates each charge and these cells don't, and the errors follow the defect's charge, by about 1 eV for each unit.", "definitions": "A level is the Fermi level at which two relaxed charges are equal in energy, whatever barrier lies between them. A vertical level keeps the atoms of its first charge, and has no attraction between electron and hole. Each method's edges are its own highest filled and lowest empty levels of the same cell with nothing added. They can be tail states, and they and the film's own traps can lie on the miscoordinated atoms that a fast quench leaves. U is the level at which a charge gains an electron less that at which it loses one. It is given only at sites where every carrier is on or beside the defect, and the spin on the Ag changes in both steps with no bond between anions made or broken, so its mean needn't be the difference of the mean levels. A carrier counts as spread if under about half of it lies in a sphere of 15 atoms' volume. So small a cell can't hold a shallow, hydrogen-like state. A state with no unpaired electron is spin-restricted. Some vertical levels' final states were also tried with two unpaired electrons, of parallel or opposed spins, and the lowest that is on or beside the defect counts. Each method has its own state of each charge, which is the lowest that it found before any correction, except that one with a spread carrier has to be 0.7 eV lower to count, and one with a carrier trapped elsewhere 0.5 eV. Charges that weren't tried can be lower, as the film itself can trap further carriers. A bond is any contact within 0.45 Å of the covalent radii's sum that no third atom bridges at over 80°. But two cations, or two anions, that have two N or O neighbours in common count as bonded only if they share a filled orbital near the gap. Formation energies have the Fermi level at the method's own valence edge, and exchange atoms with fcc Ag. They leave out what the glass itself gained, where undoing the defect shows a gain. If the Ag held all the change, its formal valence would be the charge. An atom's spin or share is that in its Voronoi cell. Where a state lists contacts between the film's cations, two that have an N or O neighbour in common appear only if they share a filled orbital near the gap. A real bond can be missing from that list.", "charges_tried": ["+3", "+2", "+1", "0", "−1"], "site": "1 of 6", "place_angstrom": [4.5, 7.57, 10.08], "the_host_cells_atoms_by_number_of_bonds_in_r2scan": {"In": {"5": 13, "6": 28, "7": 1}, "O": {"3": 12, "4": 51}}, "structure_before_relaxing_made_from_the_r2scan_host": {"lattice_angstrom": [[11.032, 0.12, -0.12], [0.121, 11.403, -0.137], [-0.122, -0.139, 10.785]], "positions_angstrom": {"In1": [1.84, 6.7, 9.29], "In2": [9.65, 4.87, 6.31], "In3": [7.88, 2.33, 7.94], "In4": [6.54, 10.0, 7.52], "In5": [6.27, 4.1, 5.9], "In6": [9.14, 10.82, 5.7], "In7": [10.49, 5.0, 2.98], "In8": [1.48, 9.78, 8.03], "In9": [4.71, 3.44, 9.56], "In10": [9.07, 2.32, 4.21], "In11": [7.63, 8.54, 10.56], "In12": [1.3, 7.07, 5.53], "In13": [3.9, 9.38, 10.35], "In14": [7.4, 5.58, 8.67], "In15": [5.98, 8.79, 2.44], "In16": [9.4, 11.39, 9.0], "In17": [10.43, 6.89, 0.0], "In18": [6.09, 0.4, -0.04], "In19": [8.51, 10.86, 2.52], "In20": [4.2, 5.75, 4.13], "In21": [5.63, 0.68, 4.68], "In22": [3.38, 11.33, 2.55], "In23": [8.11, 2.72, 0.98], "In24": [0.84, 10.87, 4.02], "In25": [10.73, 3.53, 9.24], "In26": [0.56, 1.65, 6.93], "In27": [2.47, 4.25, 6.71], "In28": [9.64, 7.98, 3.02], "In29": [0.61, 9.61, 0.47], "In30": [5.18, 3.11, 2.17], "In31": [4.46, 6.92, 7.6], "In32": [0.08, 1.75, 1.26], "In33": [7.37, 5.61, 2.56], "In34": [3.83, 9.44, 5.34], "In35": [2.07, 2.82, 3.87], "In36": [2.38, 7.63, 2.38], "In37": [2.73, 0.99, 10.05], "In38": [7.23, 7.51, 5.22], "In39": [3.84, 1.33, 7.13], "In40": [9.63, 8.28, 7.76], "In41": [2.28, 4.39, 0.65], "In42": [5.04, 6.34, 0.45], "O43": [11.32, 8.32, 9.04], "O44": [1.25, 2.34, 10.48], "O45": [8.19, 3.18, 5.94], "O46": [7.68, 1.35, 9.94], "O47": [2.03, 0.44, 7.96], "O48": [2.35, 4.81, 4.66], "O49": [10.49, 6.82, 6.45], "O50": [4.59, 5.3, 6.25], "O51": [3.22, 8.25, 8.75], "O52": [1.77, 9.74, 2.3], "O53": [2.76, 11.08, 4.61], "O54": [3.21, 3.07, 8.21], "O55": [5.43, 2.2, 6.05], "O56": [7.74, 0.29, 7.35], "O57": [4.25, 8.27, 1.21], "O58": [9.4, 1.28, 2.34], "O59": [3.17, 7.62, 4.33], "O60": [4.07, -0.02, 0.77], "O61": [2.27, 2.23, 5.83], "O62": [5.77, 9.8, 9.49], "O63": [5.76, 6.7, 9.25], "O64": [0.51, 6.91, 3.53], "O65": [2.31, 6.27, 7.27], "O66": [6.32, 3.76, 8.32], "O67": [4.71, 1.2, 9.24], "O68": [3.56, 5.47, -0.8], "O69": [9.75, 8.83, 0.98], "O70": [7.11, 10.25, 1.09], "O71": [8.75, 7.01, 9.4], "O72": [9.45, 6.16, 1.63], "O73": [8.15, 9.0, 6.35], "O74": [1.39, 7.55, 0.58], "O75": [6.29, 4.51, 0.84], "O76": [9.89, 3.36, 0.29], "O77": [3.86, 2.96, 0.55], "O78": [7.71, 0.51, 4.41], "O79": [5.44, 8.33, 6.4], "O80": [8.49, 3.82, 2.78], "O81": [10.48, 10.32, 7.35], "O82": [6.51, 1.6, 1.68], "O83": [0.45, 3.77, 7.38], "O84": [7.8, 9.0, 3.48], "O85": [1.85, 9.01, 6.16], "O86": [5.81, 4.33, 3.77], "O87": [10.61, 3.81, 4.65], "O88": [10.48, 0.92, 5.24], "O89": [7.49, 5.86, 6.55], "O90": [0.61, 5.17, 10.15], "O91": [10.02, 1.73, 8.23], "O92": [4.06, 1.83, 3.42], "O93": [5.01, 10.98, 6.34], "O94": [8.71, 6.36, 4.12], "O95": [8.34, 9.6, 8.96], "O96": [6.86, 7.3, 1.11], "O97": [2.03, 10.34, 10.03], "O98": [5.9, 6.99, 3.65], "O99": [10.11, 9.96, 3.85], "O100": [1.35, 1.07, 2.79], "O101": [1.04, 3.75, 2.24], "O102": [5.05, 10.3, 3.54], "O103": [3.52, 5.69, 2.01], "O104": [8.98, 4.29, 8.34], "O105": [10.66, 11.5, -0.05], "Ag106": [4.5, 7.57, 10.08]}}, "gap_in_hse06_ev": 2.2, "gap_in_r2scan_ev": 1.18, "levels": [{"charges": "+3/+2", "above_valence_edge_in_hse06_ev": 1.64, "below_conduction_edge_in_hse06_ev": 0.56, "notes_on_hse06": ["Here a carrier lies mainly on the film's atoms beyond the defect's first neighbours at charge +3, in a trap that the film has anyway or that the defect made."]}, {"charges": "+2/+1", "above_valence_edge_in_hse06_ev": 0.46, "below_conduction_edge_in_hse06_ev": 1.74, "above_valence_edge_in_r2scan_ev": -0.16}, {"charges": "+1/0", "above_valence_edge_in_hse06_ev": null, "below_conduction_edge_in_hse06_ev": null, "notes_on_hse06": ["Here there is no value, as a carrier is spread over the cell at charge 0."]}, {"charges": "0/−1", "above_valence_edge_in_hse06_ev": null, "below_conduction_edge_in_hse06_ev": null, "notes_on_hse06": ["Here there is no value, as a carrier is spread over the cell at charge 0 and −1."]}, {"charges": "+3/+1", "above_valence_edge_in_hse06_ev": 1.05, "below_conduction_edge_in_hse06_ev": 1.15, "notes_on_hse06": ["Here a carrier lies mainly on the film's atoms beyond the defect's first neighbours at charge +3, in a trap that the film has anyway or that the defect made."]}], "vertical_levels": [{"from_charge": "+2", "to_charge": "+3", "above_valence_edge_in_hse06_ev": -0.54, "below_conduction_edge_in_hse06_ev": 2.73, "notes_on_hse06": ["Here it lies within the valence band."]}, {"from_charge": "+2", "to_charge": "+1", "above_valence_edge_in_hse06_ev": 1.99, "below_conduction_edge_in_hse06_ev": 0.21}], "states_in_hse06": [{"charge": "+3", "unpaired_electrons": 0, "carriers": "some trapped elsewhere in the film", "lowest_of_the_charges_tried_at_fermi_levels": "below 1.05 eV", "correction_included_in_hse06_ev": 1.68, "bonds_of_the_added_Ag": "O at 2.07, O at 2.12, O at 2.49, In at 2.61 Å", "new_bonds_between_anions": ["O53–O61 at 1.45 Å"], "trapped_pairs": [{"what": "two holes, in a new bond", "mainly_on": [{"atom": "O53", "from_the_added_atom_angstrom": 6.7, "bonds": "O at 1.46, In at 2.21, In at 2.43, In at 2.50 Å"}, {"atom": "O61", "from_the_added_atom_angstrom": 7.1, "bonds": "O at 1.46, In at 2.19, In at 2.29, In at 2.52 Å"}]}], "other_minima": [{"uncorrected_energy_over_this_in_hse06_ev": 0.58, "unpaired_electrons": 0, "carriers": "on or beside the defect"}, {"uncorrected_energy_over_this_in_hse06_ev": 0.66, "unpaired_electrons": 0, "carriers": "on or beside the defect"}, {"uncorrected_energy_over_this_in_hse06_ev": 0.99, "unpaired_electrons": 0, "carriers": "on or beside the defect"}, {"uncorrected_energy_over_this_in_hse06_ev": 1.3, "unpaired_electrons": 2}], "unpaired_electrons_tried_in_either_method": [0, 2], "starts": {"HSE06": 5, "r²SCAN": 26}, "largest_force_ev_per_angstrom": 0.021, "relaxed_positions_of_atoms_that_moved_over_0.15_angstrom": {"In2": [9.48, 5.04, 6.17], "In3": [8.01, 2.34, 7.84], "In4": [6.51, 10.19, 7.3], "In7": [10.68, 5.04, 3.04], "In11": [8.05, 8.48, 10.98], "In12": [1.15, 7.39, 5.62], "In14": [7.52, 5.46, 8.72], "In17": [10.5, 6.71, 0.14], "In19": [8.11, 11.2, 2.37], "In23": [8.0, 2.98, 0.7], "In24": [0.46, 11.08, 3.64], "In25": [10.84, 3.5, 9.11], "In26": [0.55, 1.47, 6.91], "In28": [9.68, 8.05, 3.21], "In30": [5.29, 3.02, 2.12], "In31": [4.31, 6.9, 7.52], "In33": [7.45, 5.61, 2.72], "In35": [2.25, 2.67, 3.66], "In38": [7.14, 7.5, 5.38], "In39": [3.93, 1.35, 7.27], "O48": [2.57, 4.41, 4.62], "O51": [3.3, 8.13, 8.89], "O53": [2.39, 11.37, 4.68], "O54": [3.36, 3.2, 8.04], "O55": [5.21, 2.28, 5.93], "O58": [9.73, 0.96, 2.6], "O61": [2.26, 1.31, 5.38], "O62": [5.48, 10.2, 9.13], "O63": [5.63, 6.22, 9.17], "O67": [4.69, 1.38, 9.3], "O69": [9.97, 8.72, 1.15], "O70": [6.97, 10.19, 0.94], "O71": [8.8, 6.92, 9.57], "O72": [9.48, 6.15, 1.8], "O75": [6.27, 4.31, 0.55], "O80": [8.44, 3.72, 2.66], "O82": [6.73, 1.52, 1.64], "O83": [0.65, 3.51, 7.26], "O84": [7.89, 9.23, 3.27], "O85": [2.06, 9.09, 6.34], "O87": [10.46, 3.92, 4.69], "O92": [4.15, 1.67, 3.29], "O93": [4.93, 11.05, 6.21], "O94": [8.66, 6.46, 4.27], "O95": [8.31, 9.54, 9.16], "O96": [6.86, 7.15, 1.19], "O99": [10.45, 9.64, 4.35], "O100": [1.46, 1.06, 2.53], "O102": [4.86, 10.24, 3.58], "O104": [9.14, 4.31, 8.19], "Ag106": [6.21, 8.21, 9.15]}}, {"charge": "+2", "unpaired_electrons": 1, "carriers": "on or beside the defect", "formation_energy_in_r2scan_ev": 1.47, "correction_included_in_hse06_ev": 0.99, "bonds_of_the_added_Ag": "O at 2.07, O at 2.07, O at 2.13, O at 2.30, In at 2.61 Å", "atoms_with_most_spin": [{"atom": "Ag106", "spin": 0.39}, {"atom": "O62", "spin": 0.2, "from_the_added_atom_angstrom": 2.1, "bonds": "In at 2.10, Ag at 2.13, In at 2.16, In at 2.28 Å"}, {"atom": "O95", "spin": 0.17, "from_the_added_atom_angstrom": 2.1, "bonds": "Ag at 2.07, In at 2.10, In at 2.19, In at 2.32 Å"}, {"atom": "O71", "spin": 0.12, "from_the_added_atom_angstrom": 2.3, "bonds": "In at 2.13, In at 2.19, In at 2.29, Ag at 2.30 Å"}], "other_minima": [{"uncorrected_energy_over_this_in_hse06_ev": 0.1, "unpaired_electrons": 1}, {"uncorrected_energy_over_this_in_hse06_ev": 0.79, "unpaired_electrons": 1, "carriers": "some spread over the cell"}, {"uncorrected_energy_over_this_in_hse06_ev": 1.3, "unpaired_electrons": 1, "carriers": "some spread over the cell"}], "unpaired_electrons_tried_in_either_method": [1], "starts": {"HSE06": 4, "r²SCAN": 23}, "largest_force_ev_per_angstrom": 0.017, "relaxed_positions_of_atoms_that_moved_over_0.15_angstrom": {"In4": [6.34, 10.23, 7.22], "In11": [8.12, 8.63, 11.41], "In14": [7.41, 5.4, 8.78], "In17": [10.52, 6.75, 0.08], "In18": [6.03, 0.5, -0.15], "In19": [8.01, 11.35, 2.38], "In21": [5.52, 0.84, 4.6], "In23": [7.98, 3.0, 0.78], "In24": [0.59, 11.05, 3.78], "In28": [9.77, 8.08, 3.28], "In29": [0.68, 9.56, 0.33], "In30": [5.16, 3.26, 2.1], "In31": [4.33, 6.98, 7.51], "In33": [7.48, 5.69, 2.74], "In34": [3.74, 9.51, 5.22], "In36": [2.27, 7.79, 2.44], "In38": [7.14, 7.43, 5.48], "O50": [4.72, 5.47, 6.16], "O51": [3.29, 8.11, 8.91], "O52": [1.71, 9.81, 2.16], "O53": [2.55, 10.99, 4.45], "O55": [5.3, 2.31, 5.98], "O58": [9.65, 1.03, 2.63], "O62": [5.6, 9.95, 9.17], "O63": [5.68, 6.55, 9.16], "O69": [10.17, 8.63, 1.17], "O70": [6.87, 10.33, 0.92], "O73": [8.07, 9.02, 6.49], "O74": [1.53, 7.36, 0.63], "O75": [6.33, 4.36, 0.45], "O78": [7.59, 0.56, 4.48], "O81": [10.43, 10.25, 7.49], "O84": [8.02, 9.23, 2.87], "O85": [2.09, 8.88, 6.38], "O86": [5.96, 4.4, 3.73], "O89": [7.56, 5.81, 6.69], "O93": [4.84, 11.12, 6.15], "O94": [8.66, 6.58, 4.25], "O95": [8.49, 9.5, 9.44], "O98": [5.96, 7.12, 3.79], "O99": [10.39, 9.7, 4.4], "O103": [3.91, 5.27, 2.02], "Ag106": [6.87, 8.25, 9.15]}}, {"charge": "+1", "unpaired_electrons": 0, "carriers": "on or beside the defect", "lowest_of_the_charges_tried_at_fermi_levels": "above 1.05 eV", "formation_energy_in_r2scan_ev": 1.31, "correction_included_in_hse06_ev": 0.41, "bonds_of_the_added_Ag": "O at 2.08, O at 2.16, O at 2.41, In at 2.62, In at 2.70 Å", "unpaired_electrons_tried_in_either_method": [0, 2], "starts": {"HSE06": 2, "r²SCAN": 19}, "largest_force_ev_per_angstrom": 0.019, "relaxed_positions_of_atoms_that_moved_over_0.15_angstrom": {"In4": [6.44, 10.23, 7.28], "In7": [11.14, 5.16, 3.24], "In8": [1.41, 9.96, 8.09], "In11": [8.08, 8.46, 11.0], "In12": [1.21, 7.39, 5.7], "In14": [7.48, 5.44, 8.79], "In17": [10.5, 6.6, 0.25], "In19": [8.12, 11.23, 2.36], "In23": [7.99, 2.95, 0.7], "In24": [0.64, 11.02, 3.76], "In27": [2.37, 4.28, 6.6], "In28": [9.72, 8.07, 3.26], "In30": [5.35, 3.06, 2.15], "In31": [4.28, 6.9, 7.52], "In33": [7.56, 5.61, 2.8], "In35": [2.31, 2.69, 3.78], "In38": [7.14, 7.49, 5.45], "In40": [9.62, 8.29, 7.91], "O48": [2.34, 4.71, 4.52], "O49": [10.45, 6.91, 6.57], "O51": [3.38, 8.0, 9.02], "O53": [2.58, 10.98, 4.47], "O54": [3.27, 3.27, 8.12], "O58": [9.72, 0.98, 2.6], "O62": [5.49, 10.18, 9.14], "O63": [5.63, 6.25, 9.19], "O64": [0.63, 7.03, 3.71], "O67": [4.66, 1.36, 9.24], "O69": [10.0, 8.61, 1.17], "O70": [7.0, 10.18, 0.91], "O71": [8.84, 6.87, 9.64], "O72": [9.66, 5.99, 1.98], "O74": [1.41, 7.4, 0.65], "O75": [6.28, 4.29, 0.49], "O80": [8.15, 3.61, 2.69], "O82": [6.69, 1.48, 1.62], "O84": [7.97, 9.28, 3.22], "O85": [2.18, 8.98, 6.52], "O87": [10.42, 3.95, 4.66], "O92": [4.19, 1.75, 3.34], "O93": [4.89, 11.11, 6.23], "O94": [8.65, 6.57, 4.31], "O95": [8.36, 9.5, 9.19], "O96": [6.94, 7.1, 1.23], "O98": [5.95, 7.09, 3.79], "O99": [10.48, 9.65, 4.41], "O100": [1.48, 1.08, 2.63], "Ag106": [6.34, 8.2, 9.05]}}, {"charge": "0", "unpaired_electrons": 1, "carriers": "some spread over the cell", "bonds_of_the_added_Ag": "O at 2.12, O at 2.19, O at 2.43, In at 2.64, In at 2.67 Å", "atoms_with_most_spin": [{"atom": "Ag106", "spin": 0.03}], "unpaired_electrons_tried_in_either_method": [1], "starts": {"HSE06": 3, "r²SCAN": 19}, "largest_force_ev_per_angstrom": 0.039, "relaxed_positions_of_atoms_that_moved_over_0.15_angstrom": {"In4": [6.43, 10.23, 7.26], "In9": [4.65, 3.58, 9.46], "In11": [8.04, 8.53, 10.95], "In12": [1.16, 7.32, 5.59], "In17": [10.49, 6.7, 0.12], "In18": [6.06, 0.5, -0.18], "In19": [8.11, 11.24, 2.37], "In23": [8.01, 2.99, 0.78], "In24": [0.61, 10.98, 3.74], "In27": [2.34, 4.26, 6.56], "In28": [9.68, 8.06, 3.18], "In31": [4.26, 6.91, 7.47], "In35": [2.21, 2.73, 3.77], "In38": [7.15, 7.46, 5.37], "O48": [2.49, 4.66, 4.53], "O51": [3.36, 8.02, 8.98], "O53": [2.55, 10.96, 4.46], "O54": [3.2, 3.24, 8.07], "O58": [9.75, 0.92, 2.62], "O62": [5.47, 10.19, 9.14], "O63": [5.58, 6.2, 9.18], "O67": [4.64, 1.38, 9.21], "O69": [9.98, 8.68, 1.11], "O70": [6.98, 10.26, 0.9], "O71": [8.8, 6.93, 9.53], "O82": [6.7, 1.56, 1.66], "O84": [7.94, 9.28, 3.22], "O85": [2.13, 8.92, 6.47], "O93": [4.87, 11.1, 6.2], "O94": [8.62, 6.5, 4.16], "O95": [8.33, 9.54, 9.14], "O99": [10.48, 9.58, 4.4], "O100": [1.46, 1.09, 2.63], "Ag106": [6.32, 8.18, 8.97]}}, {"charge": "−1", "unpaired_electrons": 0, "carriers": "some spread over the cell", "bonds_of_the_added_Ag": "O at 2.15, O at 2.23, O at 2.42, In at 2.64, In at 2.67, In at 2.83 Å", "other_minima": [{"uncorrected_energy_over_this_in_hse06_ev": 0.16, "unpaired_electrons": 0}], "unpaired_electrons_tried_in_either_method": [0], "starts": {"HSE06": 3, "r²SCAN": 16}, "largest_force_ev_per_angstrom": 0.019, "relaxed_positions_of_atoms_that_moved_over_0.15_angstrom": {"In4": [6.42, 10.26, 7.27], "In9": [4.65, 3.59, 9.47], "In11": [8.02, 8.52, 10.95], "In12": [1.16, 7.33, 5.59], "In17": [10.48, 6.7, 0.13], "In18": [6.06, 0.49, -0.17], "In19": [8.11, 11.23, 2.37], "In23": [8.01, 2.99, 0.78], "In24": [0.61, 10.98, 3.74], "In27": [2.34, 4.27, 6.56], "In28": [9.68, 8.05, 3.18], "In31": [4.26, 6.91, 7.48], "In35": [2.21, 2.73, 3.77], "In38": [7.15, 7.47, 5.38], "O48": [2.49, 4.66, 4.53], "O51": [3.36, 8.03, 8.97], "O53": [2.55, 10.96, 4.46], "O54": [3.21, 3.24, 8.08], "O58": [9.76, 0.91, 2.63], "O62": [5.49, 10.17, 9.16], "O63": [5.57, 6.19, 9.2], "O67": [4.65, 1.38, 9.22], "O69": [9.97, 8.69, 1.12], "O70": [6.97, 10.25, 0.92], "O71": [8.81, 6.93, 9.53], "O82": [6.7, 1.55, 1.67], "O84": [7.94, 9.28, 3.25], "O85": [2.13, 8.93, 6.46], "O93": [4.86, 11.1, 6.2], "O94": [8.62, 6.49, 4.18], "O95": [8.36, 9.54, 9.16], "O99": [10.49, 9.57, 4.41], "O100": [1.47, 1.09, 2.63], "Ag106": [6.39, 8.15, 8.86]}}]}